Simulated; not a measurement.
{"formula": "Li4Ta3NbO12", "space_group": "R3", "property": "Seebeck coefficient against doping and temperature", "of": {"carriers": "electrons"}, "method": {"name": "Boltzmann equation at a constant relaxation time, on r²SCAN's bands with spin–orbit coupling", "program": "The DFT code and BoltzTraP2 26.3.1", "known_error": "In our only tests with gaps over 1 eV in r²SCAN, on three oxides and TiCoSb, whose gaps reach 2.2 eV, it fell short of all 14 measured coefficients, typically by a third. Our checks add no k-points between the lines that a note describes, so a value can occasionally be off by several times what they show, above all where many bands cross near an edge, as in a supercell."}, "notes": ["Each mass is that of one parabolic band with as many electrons and the same conductivity or Seebeck coefficient.", "The values without an axis are for grains of all orientations side by side.", "While one sign of carrier conducts, the coefficient depends on how the relaxation time changes with energy, and not on its length. The second set of values has scattering in proportion to the density of states, which in doped crystals missed measurements by more, nearly always falling short, and sometimes had the wrong sign.", "Doping only moves the Fermi level in the static crystal's bands, which is crude at 10²¹ per cm³. Phonon drag and polarons are left out, and whether the crystal can be so doped or so heated isn't calculated.", "The remaining notes are on the crystal's structure and ground state.", "In a wide-gap oxide of Ti, V, Nb, Ta, Mo or W, the gap in r²SCAN is typically 0 to 15% below the measured edge of absorption, by our tests."], "caution": "Some of these results are doubtful; see the notes after them.", "values": {"net_doping_per_cm3": [1e+18, 1e+19, 1e+20, 1e+21], "seebeck_coefficient_microvolt_per_K": {"300 K": [-710, -512, -316, -134], "600 K": [-778, -580, -382, -186], "900 K": [-808, -609, -411, -212]}, "seebeck_coefficient_with_scattering_by_density_of_states_microvolt_per_K": {"300 K": [-637, -439, -247, -88], "600 K": [-735, -537, -340, -154], "900 K": [-781, -582, -384, -190]}, "seebeck_coefficient_by_axis_microvolt_per_K": {"a": {"300 K": [-706, -508, -312, -128], "600 K": [-775, -577, -379, -183], "900 K": [-808, -610, -412, -214]}, "c": {"300 K": [-713, -515, -319, -139], "600 K": [-781, -583, -385, -188], "900 K": [-807, -608, -410, -210]}}, "conductivity_over_relaxation_time_1e18_per_ohm_m_s": {"300 K": [0.013, 0.13, 1.3, 12], "600 K": [0.01, 0.1, 1.0, 9.3], "900 K": [0.008, 0.08, 0.79, 7.4]}, "conductivity_over_relaxation_time_by_axis_1e18_per_ohm_m_s": {"a": {"300 K": [0.0096, 0.096, 0.95, 8.5], "600 K": [0.0071, 0.071, 0.7, 6.4], "900 K": [0.0055, 0.055, 0.55, 5.1]}, "c": {"300 K": [0.021, 0.21, 2.1, 19], "600 K": [0.016, 0.16, 1.6, 15], "900 K": [0.013, 0.13, 1.3, 12]}}, "fermi_level_above_the_conduction_band_bottom_eV": {"300 K": [-0.14, -0.08, -0.02, 0.06], "600 K": [-0.35, -0.23, -0.11, 0.02], "900 K": [-0.58, -0.4, -0.22, -0.03]}, "conductivity_mass_in_electron_masses": {"300 K": [2.1, 2.1, 2.1, 2.3], "600 K": [2.8, 2.8, 2.8, 3.0], "900 K": [3.5, 3.5, 3.6, 3.8]}, "seebeck_mass_in_electron_masses": {"300 K": [5.3, 5.3, 5.4, 5.2], "600 K": [4.5, 4.5, 4.5, 4.2], "900 K": [3.8, 3.8, 3.8, 3.5]}, "highest_power_factor_over_relaxation_time_1e10_W_per_m_K2_s": {"300 K": 22, "600 K": 32, "900 K": 33}, "doping_at_that_power_factor_per_cm3": {"300 K": 7e+20, "600 K": 1e+21, "900 K": 1e+21}, "seebeck_coefficient_at_that_power_factor_microvolt_per_K": {"300 K": -162, "600 K": -186, "900 K": -212}, "gap_of_these_bands_eV": 4.06}, "structure": {"cell": {"a": 5.136, "c": 27.638}, "sites": [["Li", "3a", 0, 0, 0], ["Li", "3a", 0, 0, 0.2489], ["Li", "3a", 0, 0, 0.4987], ["Li", "3a", 0, 0, 0.7482], ["Ta", "3a", 0, 0, 0.1405], ["Ta", "3a", 0, 0, 0.3905], ["Ta", "3a", 0, 0, 0.8904], ["Nb", "3a", 0, 0, 0.6402], ["O", "9b", 0.0459, 0.7025, 0.3567], ["O", "9b", 0.0469, 0.3439, 0.1067], ["O", "9b", 0.0469, 0.3436, 0.6066], ["O", "9b", 0.0471, 0.703, 0.8567]], "relaxed_in": "r²SCAN", "starting_structure": "an ordered model of a disordered alloy, made by putting other elements into a structure from the Materials Project or the Crystallography Open Database and relaxing it with the learned potential PET-OMat"}, "ground_state": {"method": "r²SCAN", "program": "dft", "energy_above_hull_meV_per_atom": 1, "magnetic_order": "none"}, "notes_on_the_results": {"notes": ["The bands have a gap of 4.06 eV, against a gap of 4.15 eV without spin–orbit coupling.", "Within 0.3 eV of their bottom, the conduction bands have minima at Γ (one valley), at a point near k = (0.57, −0.42, 1.06) (6 valleys, with one spin, 0.02 eV higher), at Γ (one valley, 0.08 eV higher), at the zone-boundary point k = (0, 0.5, 1) (3 valleys, with one spin, 0.09 eV higher) and further off at other points. Here k is in the reciprocal axes of the conventional cell. Valleys with a barrier of under 15 meV between them count as one. Where the coupling parts the spins, a valley that is named for a point may lie beside it. Where two bands cross, the interpolation can make the crossing look like a valley.", "The sums count the calculated bands' states within 1.2 eV of the band edges, with BoltzTraP2's limit on the Fermi function's argument (fd._FD_XMAX) set to 60. For the second set, our script finds the mean squared velocity at each energy in bins of 0.005 meV, on up to eight randomly shifted k-meshes.", "BoltzTraP2 interpolated the bands from 1,298 k-points that symmetry leaves distinct, and misses further points near the edges by about 1 meV. The crystal's lattice planes lie up to 9.2 Å apart, so each k-point near a band edge was put on a line of 16 across the zone, at right angles to those planes. As a check, the sums were repeated with lines of half as many, and with a Fourier series that is smoother from one line to the next, each time with other random shifts. That changes the given tables of Seebeck coefficients and conductivities by 1% or less, with a coefficient's size taken as at least 86 μV/K and at most 500.", "The highest power factor is sought among the dopings of 10¹⁷ to 10²¹ per cm³ that give the coefficient the carriers' own sign, and leave the Fermi level within 0.5 eV of the gap. At 600 and 900 K it is still rising at one of those limits."]}, "run_times": {"this_property": ["r²SCAN+SOC single point with band energies, 7 runs (20 atoms, 49 k-points): from 25 s (bands at 42 k-points) to 3.6 min (bands at 212 k-points) on 16 vCPUs, summing to 16 min.", "BoltzTraP2, band interpolation and Boltzmann transport, 3 runs (20 atoms, 40 bands): from 98 s to 2.3 min (both of those: 1,298 irreducible k-points) on 4 vCPUs (AMD EPYC), summing to 5.9 min.", "BoltzTraP2, band interpolation and search for valleys (20 atoms, 40 bands, 244 irreducible k-points): 5 s on 4 vCPUs (AMD EPYC).", "Together these used 4.7 vCPU-hours."]}}